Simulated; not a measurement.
{"formula": "La2O2(O2)", "space_group": "C2/m", "property": "band gap", "method": {"name": "HSE06, without phonons or spin–orbit coupling, but for the values that name the coupling", "program": "dft"}, "notes": ["HSE06's band edges were sought on its k-mesh, at points where the ground state's bands lie at or near their edges, and where its own levels pointed to a narrower gap. So a place that symmetry doesn't fix is usually taken from those bands, and is only rough.", "Coordinates of k are in the reciprocal axes of the conventional cell."], "values": {"band_gap_eV": 5.28, "gap_type": "indirect", "valence_top_at": "near k = (0.67, 0, 0.33)", "conduction_bottom_at": "near k = (1, 0.33, −0.5)", "least_direct_gap_eV": 5.44, "least_direct_gap_at": "near k = (1, 0.33, −0.5)", "band_gap_with_spin_orbit_eV": 5.28}, "structure": {"cell": {"a": 6.811, "b": 4.126, "c": 6.683, "beta": 97.82}, "sites": [["La", "4i", 0.2008, 0, 0.2312], ["O", "4i", 0.1532, 0, 0.8614], ["O", "4i", 0.4271, 0, 0.5729]], "relaxed_in": "r²SCAN", "starting_structure": "a calculated one from the Open Quantum Materials Database"}, "ground_state": {"method": "r²SCAN", "program": "dft", "energy_above_hull_meV_per_atom": 0, "band_gap_eV": 3.96, "magnetic_order": "none"}, "notes_on_the_results": {"notes": ["Spin–orbit coupling doesn't change the gap in r²SCAN on this structure, and so is taken not to change HSE06's."], "on_the_method": {"known_error": "In our tests on crystals other than halides to which it gave 4 to 6 eV, HSE06 missed 14 measured band gaps by 0.4 eV on average, nearly always too narrow, and 28 edges of absorption by as much, either way."}}, "run_times": {"this_property": ["HSE06 single point with band energies (6 atoms, 64 k-points, bands at 7 k-points): 26 s on 16 vCPUs (AMD EPYC).", "r²SCAN+SOC single point with band energies (6 atoms, 108 k-points, with a search for the band edges): 68 s on 16 vCPUs (AMD EPYC).", "Together these used 25 vCPU-minutes.", "Of these, the runs added for a study of the band edges with spin–orbit coupling used 18 vCPU-minutes."]}}